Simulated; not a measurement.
{"formula": "HfZrTiIn", "space_group": "P4/nmm", "property": "a calculation that gave no result", "of": {"calculation": "magnetocrystalline anisotropy", "settings": {"functional": "r2SCAN", "self-consistent": false}}, "method": {"name": "magnetocrystalline anisotropy, for the crystal as relaxed in r²SCAN", "program": "dft"}, "caution": "The crystal's structure or ground state is in some doubt; see the notes after the results.", "structure": {"origin_choice": 2, "cell": {"a": 4.267, "c": 9.195}, "sites": [["Hf", "2a", 0.75, 0.25, 0], ["Zr", "2c", 0.25, 0.25, 0.2565], ["Ti", "2b", 0.75, 0.25, 0.5], ["In", "2c", 0.25, 0.25, 0.7379]], "relaxed_in": "r²SCAN", "starting_structure": "a calculated one from the Alexandria database"}, "ground_state": {"method": "r²SCAN", "program": "dft", "energy_above_hull_meV_per_atom": 52, "magnetic_order": "antiferromagnetic"}, "notes_on_the_results": {"notes": ["The anisotropy is not settled, since the spins' response to spin–orbit coupling could not be solved.", "The remaining notes are on the crystal's structure and ground state.", "DFT often gives a metal weak moments that the real one lacks, so this one's may not be real.", "In its magnetic order, a distortion strains the crystal by up to 0.3% and shifts atoms by up to 0.01 Å, which is averaged out in the structure that is given."]}, "run_times": {"this_calculation": ["r²SCAN single point with force-theorem magnetic anisotropy, stopped by an error (16 atoms, 108 k-points, spin-polarised): 89 s on 16 vCPUs (AMD EPYC)."]}}